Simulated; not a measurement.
{"formula": "NaUICl4", "space_group": "C2/m", "property": "magnetic ground state among collinear orders", "method": {"name": "r²SCAN+U (U = 1 eV on uranium)", "program": "dft", "known_error": "On oxides and halides of Ce and uranium we have tested it on only two measured magnets, which are too few to give its error."}, "notes": ["The moments are spins alone, and a site's is that within a sphere whose radius is about 0.4 of its atom's shortest bond.", "A label such as Cl3 counts that element's sites, in the structure's order.", "The values with spin–orbit coupling rest on a further run, with no atom moved and the spins started along c. All the others leave it out. A small change in an actinide's spin doesn't show that the coupling matters little.", "The moments on uranium are the spins alone, without the orbital moment, which opposes the spin and is usually as large or larger. The real moments on uranium, and their order, may be quite different, or they may vanish.", "In our tests on UO₂, CeO₂ and CeF₃, the gap in r²SCAN+U was about 1 to 3 eV too narrow (against the measured gaps in Chen and Kaltsoyannis, J. Phys. Chem. C 126, 11426, 2022; Lukens et al., Chemical Science, 2023; and Itoh et al., Journal of Luminescence, 2009).", "With spin–orbit coupling a gap in r²SCAN+U is usually too narrow, so it needn't be nearer the real one than the gap without."], "caution": "Some of these results are doubtful; see the notes after them.", "values": {"magnetic_order": "ferromagnetic", "kind_of_order_is_decided_in_this_method": false, "net_moment_μB_per_formula_unit": 2.0, "magnetisation_T": 0.087, "site_moments_μB": {"U": 1.87, "Cl3": -0.03}, "with_spin_orbit": {"sizes_of_spin_moments_μB": {"U": 1.77}, "net_spin_moment_μB_per_formula_unit": 1.91}, "without_it_on_the_same_k_points": {"sizes_of_spin_moments_μB": {"U": 1.87}, "net_spin_moment_μB_per_formula_unit": 2.0}, "list_of_orders": [{"order": "spins opposed in none of the U–U pairs at 4.57 Å, half at 7.05 Å and half at 7.59 Å", "energy_meV_per_magnetic_atom": -0.1}, {"order": "parallel spins", "energy_meV_per_magnetic_atom": 0}, {"order": "spins opposed in none of the U–U pairs at 4.57 Å, all at 7.05 Å and all at 7.59 Å", "energy_meV_per_magnetic_atom": 0.0}, {"order": "spins opposed in none of the U–U pairs at 4.57 Å, all at 7.05 Å and none at 7.59 Å", "energy_meV_per_magnetic_atom": 0.0}, {"order": "spins opposed in all of the U–U pairs at 4.57 Å, half at 7.05 Å and half at 7.59 Å", "energy_meV_per_magnetic_atom": 1.0}]}, "structure": {"cell": {"a": 12.271, "b": 8.935, "c": 10.554, "beta": 112.84}, "sites": [["Na", "4i", 0.113, 0, 0.3914], ["U", "4i", 0.3626, 0, 0.779], ["I", "4i", 0.3593, 0, 0.0722], ["Cl", "4i", 0.128, 0, 0.6639], ["Cl", "4i", 0.3606, 0, 0.5343], ["Cl", "8j", 0.1272, 0.2117, 0.2111]], "relaxed_in": "r²SCAN+U (U = 1 eV on uranium)", "starting_structure": "a calculated one from the Alexandria database"}, "ground_state": {"method": "r²SCAN+U", "program": "dft", "energy_above_hull_meV_per_atom": 41}, "notes_on_the_results": {"notes": ["By their coarse meshes of k-points, the list's energies can be several meV off.", "The magnetic order is undecided, since the lowest states are too close to rank with confidence. One of them has opposed spins and no net moment, and the values are for another.", "No state is clearly lower than this one, of those found from 11 collinear starts. The list's distances and energies, per U, are from rougher runs with fewer k-points, on the structure relaxed from parallel spins. With the full k-points, and relaxed only where that promised a gain, the best other state lies 0.1 meV per U lower. That is so slight that parallel spins are shown by convention. In the rougher runs, an opposed order at +1.0 meV per U has a gap in r²SCAN+U that is 0.13 eV wider than parallel spins'. The list leaves out further states, from 0.0 up.", "The electrons with a U may settle in several states, and this is the lowest that a search found in this cell."]}}